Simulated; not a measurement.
{"formula": "V4MoIr5", "space_group": "P4/mmm", "property": "a calculation that gave no result", "of": {"calculation": "a calculation of field gradients", "settings": {"element": "Ir", "spin_orbit": false}}, "method": {"name": "a calculation of field gradients, for the crystal as relaxed in r²SCAN", "program": "dft"}, "caution": "The crystal's structure or ground state is in some doubt; see the notes after the results.", "structure": {"cell": {"a": 2.756, "c": 18.363}, "sites": [["V", "2g", 0, 0, 0.2043], ["V", "2g", 0, 0, 0.4015], ["Mo", "1a", 0, 0, 0], ["Ir", "1d", 0.5, 0.5, 0.5], ["Ir", "2h", 0.5, 0.5, 0.1066], ["Ir", "2h", 0.5, 0.5, 0.3036]], "relaxed_in": "r²SCAN", "starting_structure": "a calculated one from the Alexandria database"}, "ground_state": {"method": "r²SCAN", "program": "dft", "energy_above_hull_meV_per_atom": 46, "magnetic_order": "ferromagnetic", "kind_of_order_is_decided_in_this_method": false}, "notes_on_the_results": {"notes": ["The electrons settled in another state when they were calculated again.", "The remaining notes are on the crystal's structure and ground state.", "The magnetic order is undecided, since the lowest states are too close to rank with confidence. DFT often gives a metal weak moments that the real one lacks, so this one's may not be real."]}, "run_times": {"this_calculation": ["r²SCAN single point with electric field gradients, 4 runs (10 atoms, spin-polarised, 800 eV cutoff): from 2.7 min (1,352 k-points) to 7.3 min (2,700 k-points) on 16 vCPUs (AMD EPYC), summing to 21 min."]}}